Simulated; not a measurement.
{"formula": "C4H17N8O4PS2", "space_group": "P-1", "property": "spin–orbit splittings at the band edges", "method": {"name": "r²SCAN with spin–orbit coupling", "program": "dft", "known_error": "In our tests on 11 semiconductors with no atom heavier than tellurium, r²SCAN's split-off energies were typically 5% under the measured ones (in Carrier and Wei, arXiv:cond-mat/0403409), while its gaps are usually too narrow, and its spin splittings have had only one test against measurement (Sakano et al., arXiv:1205.3005)."}, "notes": ["The bands, and so the gap, were made self-consistent with spin–orbit coupling, with no atom moved.", "The crystal has an inversion, which with time reversal keeps every level twofold, so no band's spins are split.", "Coordinates of k are in the reciprocal axes of the conventional cell.", "The remaining notes are on the crystal's structure and ground state.", "In a crystal of molecules, the gap in r²SCAN+rVV10 was typically 35 to 45% narrower than by G₀W₀ in our tests."], "structure": {"cell": {"a": 7.532, "b": 7.844, "c": 12.14, "alpha": 73.56, "beta": 73.58, "gamma": 86.05}, "sites": [["C", "2i", 0.019, 0.1549, 0.1406], ["C", "2i", 0.0583, 0.6719, 0.5311], ["C", "2i", 0.1454, 0.1078, 0.8606], ["C", "2i", 0.2588, 0.2072, 0.4431], ["H", "2i", -0.0043, 0.3377, 0.8621], ["H", "2i", 0.0467, 0.8474, 0.3776], ["H", "2i", 0.1288, 0.911, 0.1341], ["H", "2i", 0.1122, 0.5089, 0.6803], ["H", "2i", 0.1602, 0.403, 0.3209], ["H", "2i", 0.2116, 0.3231, 0.14], ["H", "2i", 0.2318, 0.3471, 0.8585], ["H", "2i", 0.2685, 0.7518, 0.3842], ["H", "2i", 0.2916, 0.1069, 0.1302], ["H", "2i", 0.2987, 0.5498, 0.5519], ["H", "2i", 0.3118, 0.899, 0.8603], ["H", "2i", 0.4178, 0.0928, 0.8647], ["H", "2i", 0.4467, 0.6493, 0.0104], ["H", "2i", 0.4562, 0.3506, 0.2933], ["H", "2i", 0.4162, 0.2349, 0.6225], ["H", "2i", 0.4708, 0.8408, 0.6144], ["H", "2i", 0.4749, 0.3619, 0.6877], ["P", "2i", 0.3795, 0.6504, 0.1311], ["O", "2i", 0.2024, 0.5361, 0.1821], ["O", "2i", 0.345, 0.8438, 0.1328], ["O", "2i", 0.4705, 0.432, 0.8079], ["O", "2i", 0.498, 0.3331, 0.6105], ["N", "2i", -0.0053, 0.0176, 0.8631], ["N", "2i", 0.128, 0.7559, 0.4178], ["N", "2i", 0.1212, 0.2768, 0.8598], ["N", "2i", 0.1225, 0.3164, 0.4078], ["N", "2i", 0.1619, 0.5617, 0.5913], ["N", "2i", 0.1896, 0.1981, 0.1359], ["N", "2i", 0.3065, 0.0305, 0.8597], ["N", "2i", 0.4239, 0.2377, 0.3642], ["S", "2i", 0.154, 0.6978, 0.8507], ["S", "2i", 0.2263, 0.0444, 0.5736]], "relaxed_in": "r²SCAN+rVV10", "starting_structure": "a measured one from the Crystallography Open Database"}, "values": {"r²SCAN_gap_without_the_coupling_eV": 3.33, "r²SCAN_gap_with_the_coupling_eV": 3.32, "valence_top_at": "zone-boundary point k = (0.5, 0, 0.5)", "conduction_bottom_at": "zone-boundary point k = (0, 0.5, 0)", "valence_spin_splitting_meV": 0, "valence_spin_splitting_coefficient_α_eV_Å": 0, "conduction_spin_splitting_meV": 0, "conduction_spin_splitting_coefficient_α_eV_Å": 0}, "ground_state": {"method": "r²SCAN+rVV10", "program": "dft", "energy_above_hull_meV_per_atom": 73, "magnetic_order": "none"}, "notes_on_the_results": {"notes": ["Without the coupling, neither edge is a threefold level that lies clear of the other bands, so no split-off energy is given.", "The remaining notes are on the crystal's structure and ground state.", "Its volume ends 5% smaller than in the measured structure from which it began. The calculation leaves out thermal and zero-point expansion."]}, "run_times": {"this_property": ["r²SCAN single point, 2 runs (72 atoms): 12 s (18 k-points) and 52 s (72 k-points) on 16 vCPUs (Intel Xeon).", "r²SCAN single point with band energies, 3 runs (72 atoms, 18 k-points): from 16 s (bands at 44 k-points) to 44 s (bands at 79 k-points) on 16 vCPUs, summing to 86 s.", "r²SCAN+SOC single point with band energies (72 atoms, 18 k-points, with a search for the band edges over many further k-points): 58 s on 16 vCPUs (Intel Xeon).", "Together these used 55 vCPU-minutes."]}}